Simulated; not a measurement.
{"formula": "Zr2Pt2Ag", "space_group": "P4/mbm", "property": "relaxed structure and formation energy", "method": {"name": "r²SCAN", "program": "dft", "known_error": "On alloys and other crystals with few anions or none in our tests, it missed measured formation enthalpies by 0.05 eV per atom and volumes by 1.5% on average. Its competing phases and elements may have used any of our builds. Put on one zero, their energies agreed within 0.13 meV per atom in nine of ten, but about one magnetic run in fifty ended in another state."}, "notes": ["A learned potential took the relaxation's first steps, and DFT finished it. No distortion of lower symmetry was looked for, except any that an order of spins or orbitals brings, so the crystal may be unstable against one.", "The values with spin–orbit coupling rest on a further run, with no atom moved. All the others leave it out.", "The hull is built from a list of measured and predicted phases of these elements, in the same method. Most of those were relaxed by a learned potential and then loosely by DFT, which in a few left the potential's cell as it was.", "In our tests the cohesive energies of 22 transition metals missed by 0.4 eV per atom on average, and a compound carries its elements' errors in proportion.", "The states at the Fermi level are averaged over about 0.1 eV.", "The formation energy is relative to ω-Zr (lower in r²SCAN than its usual form), fcc Pt and fcc Ag.", "Our list of phases has no other structure of this formula, so none was compared."], "values": {"formation_energy_eV_per_atom": -0.872, "energy_above_hull_meV_per_atom": 93, "cohesive_energy_eV_per_atom": 5.99, "band_gap_eV": 0.0, "states_at_fermi_level_per_eV_per_atom": 0.7, "unenhanced_sommerfeld_coefficient_mJ_per_K2_per_mol_of_atoms": 1.66, "density_g_per_cm3": 11.87, "volume_Å3_per_atom": 19.04, "magnetic_order": "none", "formation_energy_with_spin_orbit_eV_per_atom": -0.863, "band_gap_with_spin_orbit_eV": 0.0, "states_at_fermi_level_with_spin_orbit_per_eV_per_atom": 0.7, "dimensions_of_bonding": 3, "is_polar": false, "nearest_neighbours_Å": {"Zr–Pt": 2.71, "Pt–Ag": 2.96}, "neighbours": {"Zr": "6 Pt (2 at 2.71 and 4 at 2.82 Å), 4 Ag at 3.27 Å and 3 Zr (2 at 3.31 and 1 at 3.59 Å)", "Pt": "6 Zr (2 at 2.71 and 4 at 2.82 Å), 1 Pt at 2.84 Å and 2 Ag at 2.96 Å", "Ag": "4 Pt at 2.96 Å, 8 Zr at 3.27 Å and 2 Ag at 3.31 Å"}, "lowest_mixture_of_other_formulas": [{"formula": "ZrPt", "space_group": "Cmcm", "share_of_atoms": 0.8, "formation_energy_eV_per_atom": -1.207, "structure_is_from": "the Materials Project"}, {"formula": "Ag", "share_of_atoms": 0.2}], "energy_above_that_mixture_meV_per_atom": 93}, "structure": {"cell": {"a": 7.58, "c": 3.314}, "sites": [["Zr", "4g", 0.1673, 0.6673, 0], ["Pt", "4h", 0.3677, 0.8677, 0.5], ["Ag", "2b", 0, 0, 0.5]], "relaxed_in": "r²SCAN", "before_relaxation": {"source": "a calculated one from the Open Quantum Materials Database", "space_group": "P4/mbm", "cell": {"a": 7.629, "c": 3.329}, "sites": [["Zr", "4g", 0.1672, 0.6672, 0], ["Pt", "4h", 0.3679, 0.8679, 0.5], ["Ag", "2b", 0, 0, 0.5]]}}, "notes_on_the_results": {"notes": ["No lower state came from starting with parallel or opposed spins."]}, "run_times": {"relaxation_and_ground_state": ["The learned potential PET-MAD, first guess at the structure, which DFT may not use (10 atoms): 12 s on 4 vCPUs (AMD EPYC).", "r²SCAN single point, 13 runs (10 atoms): from 20 s (192 k-points, light settings) to 76 s (192 k-points, spin-polarised, light settings) on 4 vCPUs (Intel Xeon), summing to 8.9 min.", "r²SCAN single point, 3 runs (20 atoms, 96 k-points, spin-polarised, light settings): 7 to 15 s each on 16 vCPUs, summing to 31 s.", "r²SCAN relaxation (10 atoms, 192 k-points, 5 steps): 44 s on 4 vCPUs (Intel Xeon).", "r²SCAN relaxation (10 atoms, 450 k-points, 4 steps): 14 s on 16 vCPUs (Intel Xeon).", "r²SCAN single point with band energies (10 atoms, 224 k-points, bands at 138 k-points): 23 s on 16 vCPUs (Intel Xeon).", "r²SCAN single point with density of states (10 atoms, 108 k-points, 864-point k-mesh for the density of states): 44 s on 4 vCPUs (Intel Xeon).", "r²SCAN+SOC single point with density of states (10 atoms, 108 k-points, 864-point k-mesh for the density of states): 19 s on 16 vCPUs (AMD EPYC).", "Together these used 66 vCPU-minutes."]}}